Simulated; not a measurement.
{"formula": "Pt3Ge", "space_group": "I4/mcm", "property": "Seebeck coefficient against doping and temperature", "of": {"carriers": "electrons"}, "method": {"name": "Boltzmann equation at a constant relaxation time, on r²SCAN's bands with spin–orbit coupling", "program": "The DFT code and BoltzTraP2 26.3.1", "known_error": "In our tests on six undoped semimetals at 300 K, it had the wrong sign in four, and missed the measured coefficients by 9 to 177 μV/K. Our only test on a doped crystal whose bands overlap by over 0.1 eV in r²SCAN was Cu₃SbSe₄, which is really a semiconductor, and there it missed measured coefficients by up to 340 μV/K."}, "notes": ["BoltzTraP2 interpolated the bands from 645 k-points that symmetry leaves distinct, and misses further points near the edges by about 1 meV.", "Each mass is that of one parabolic band with as many electrons and the same conductivity or Seebeck coefficient. Those are of the electrons alone, and count the undoped crystal's own among them.", "The values without an axis are for grains of all orientations side by side.", "While one sign of carrier conducts, the coefficient depends on how the relaxation time changes with energy, and not on its length. The second set of values has scattering in proportion to the density of states, which in doped crystals missed measurements by more, nearly always falling short, and sometimes had the wrong sign. Among undoped semimetals it had the measured sign in CoSi, NbP, NbAs and TaAs, but on r²SCAN's bands not in Fe₂VAl.", "Doping only moves the Fermi level in the static crystal's bands, which is crude at 10²¹ per cm³. Phonon drag and polarons are left out, and whether the crystal can be so doped or so heated isn't calculated.", "The remaining notes are on the crystal's structure and ground state.", "A real form can lie above another if it is made at high pressure or temperature. DFT can also misrank two forms, as r²SCAN puts rutile above anatase, and hcp Co above bcc."], "caution": "Some of these results are doubtful; see the notes after them.", "structure": {"cell": {"a": 5.531, "c": 7.989}, "sites": [["Pt", "4a", 0, 0, 0.25], ["Pt", "8h", 0.1914, 0.6914, 0], ["Ge", "4b", 0, 0.5, 0.25]], "relaxed_in": "r²SCAN", "starting_structure": "a calculated one from the Materials Project"}, "values": {"net_doping_per_cm3": [1e+18, 1e+19, 1e+20, 1e+21], "seebeck_coefficient_microvolt_per_K": {"300 K": [39, 37, 26, -30], "600 K": [31, 30, 22, -40], "900 K": [18, 17, 12, -38]}, "seebeck_coefficient_with_scattering_by_density_of_states_microvolt_per_K": {"300 K": [-40, -40, -43, -10], "600 K": [-44, -44, -44, -22], "900 K": [-40, -40, -40, -27]}, "seebeck_coefficient_by_axis_microvolt_per_K": {"a": {"300 K": [32, 31, 17, -35], "600 K": [17, 16, 7, -49], "900 K": [4, 4, -2, -47]}, "c": {"300 K": [48, 48, 40, -18], "600 K": [57, 56, 51, -15], "900 K": [47, 47, 42, -13]}}, "conductivity_over_relaxation_time_1e18_per_ohm_m_s": {"300 K": [35, 35, 33, 53], "600 K": [46, 46, 45, 54], "900 K": [58, 58, 58, 62]}, "conductivity_over_relaxation_time_by_axis_1e18_per_ohm_m_s": {"a": {"300 K": [32, 32, 31, 59], "600 K": [45, 45, 45, 59], "900 K": [59, 59, 59, 67]}, "c": {"300 K": [40, 40, 38, 41], "600 K": [48, 48, 46, 44], "900 K": [56, 56, 55, 52]}}, "undoped_seebeck_coefficient_microvolt_per_K": {"300 K": 39, "600 K": 31, "900 K": 18}, "undoped_seebeck_coefficient_with_scattering_by_density_of_states_microvolt_per_K": {"300 K": -40, "600 K": -44, "900 K": -40}, "undoped_seebeck_coefficient_by_axis_microvolt_per_K": {"a": {"300 K": 32, "600 K": 17, "900 K": 4}, "c": {"300 K": 48, "600 K": 57, "900 K": 47}}, "undoped_conductivity_over_relaxation_time_1e18_per_ohm_m_s": {"300 K": 35, "600 K": 46, "900 K": 58}, "undoped_conductivity_over_relaxation_time_by_axis_1e18_per_ohm_m_s": {"a": {"300 K": 32, "600 K": 45, "900 K": 59}, "c": {"300 K": 40, "600 K": 48, "900 K": 56}}, "undoped_carriers_of_each_sign_per_cm3": {"300 K": 2.8e+20, "600 K": 4.5e+20, "900 K": 7e+20}, "fermi_level_above_the_conduction_band_bottom_eV": {"300 K": [0.21, 0.21, 0.22, 0.35], "600 K": [0.24, 0.24, 0.25, 0.35], "900 K": [0.26, 0.26, 0.27, 0.35]}, "conductivity_mass_in_electron_masses": {"300 K": [0.42, 0.42, 0.43, 0.54], "600 K": [0.48, 0.48, 0.49, 0.59], "900 K": [0.58, 0.58, 0.59, 0.67]}, "seebeck_mass_in_electron_masses": {"300 K": [1.0, 1.0, 1.1, 1.1], "600 K": [1.1, 1.1, 1.1, 1.2], "900 K": [1.2, 1.2, 1.2, 1.3]}, "highest_power_factor_over_relaxation_time_1e10_W_per_m_K2_s": {"300 K": 5.8, "600 K": 8.7, "900 K": 8.7}, "doping_at_that_power_factor_per_cm3": {"300 K": 8e+20, "600 K": 1e+21, "900 K": 1e+21}, "seebeck_coefficient_at_that_power_factor_microvolt_per_K": {"300 K": -36, "600 K": -40, "900 K": -38}, "overlap_of_these_bands_eV": 0.26}, "ground_state": {"method": "r²SCAN", "program": "dft", "energy_above_hull_meV_per_atom": 13, "magnetic_order": "none"}, "notes_on_the_results": {"notes": ["The undoped crystal's own electrons and holes change the coefficient by 10 μV/K or more up to 10²⁰ per cm³ at 300 K, up to 10²¹ at 600 K and up to 10²¹ at 900 K, and the second set's often at heavier doping and lower temperature too. Those values, of which some even have their sign reversed, hang on the overlap, and on giving electrons and holes the same relaxation time. HSE06 gives these bands no gap.", "The bands have an overlap of 0.26 eV, against an overlap of 0.48 eV without spin–orbit coupling. A narrow gap or an overlap can change much with the method, and these results with it.", "Within 0.3 eV of their bottom, the conduction bands have minima at a point near k = (0, 0, 0.33) (2 valleys) and at a point near k = (0.29, 0, 0) (4 valleys, 0.21 eV higher). Here k is in the reciprocal axes of the conventional cell. Valleys with a barrier of under 15 meV between them count as one.", "If the real crystal has a gap, even HSE06 may leave it too narrow or closed, since the structure was relaxed without one, which can move the bonds that set it.", "The undoped values hang on the overlap, and the coefficient above all on the assumption that electrons and holes have the same relaxation time. At 300, 600 and 900 K the two sets disagree even in its sign, so the bands alone don't settle it.", "The highest power factor is sought among the dopings of 10¹⁷ to 10²¹ per cm³ that give the coefficient the carriers' own sign, and leave the Fermi level within 0.5 eV of the overlap. At 600 and 900 K it is still rising at one of those limits. At 300, 600 and 900 K its coefficient is under 100 μV/K in size, so the carriers' own conduction of heat would leave a poor thermoelectric.", "The remaining notes are on the crystal's structure and ground state.", "Another structure of this formula, one built by analogy with a form of Pt₃Si, in space group C2/m, lies 11 meV per atom below the crystal.", "Spin–orbit coupling takes the ground state's density of states at the Fermi level from 0.17 to 0.20 per eV per atom."]}, "run_times": {"this_property": ["r²SCAN+SOC single point with band energies, 4 runs (8 atoms, 432 k-points): from 23 s (bands at 40 k-points) to 90 s (bands at 251 k-points) on 16 vCPUs (AMD EPYC), summing to 4.0 min.", "BoltzTraP2, band interpolation and Boltzmann transport (8 atoms, 11 bands, 645 irreducible k-points): 25 s on 4 vCPUs (AMD EPYC).", "BoltzTraP2, band interpolation and search for valleys (8 atoms, 11 bands, 645 irreducible k-points): 19 s on 4 vCPUs (AMD EPYC).", "Together these used 66 vCPU-minutes."]}}